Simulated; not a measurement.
{"formula": "C4H6O3", "space_group": "P2_1/c", "property": "refractive index and optical absorption", "method": {"name": "r²SCAN+rVV10 by independent particles, moved to HSE06's gap, without excitons, local fields, phonons or spin–orbit coupling", "program": "dft", "known_error": "In our tests on three crystals of molecules or rare-gas atoms the refractive index was 6 to 9% too high, partly because their relaxed cells are denser than the measured ones."}, "notes": ["The onsets rest on HSE06's gap, which is too narrow in such crystals, and leave out excitons, which lower a real edge and so take back much of that error, or reverse it. In our two tests, that gap lay 0.3 and 0.4 eV above the measured edge of absorption.", "The remaining notes are on the crystal's structure and ground state.", "In a crystal of molecules, the gap in r²SCAN+rVV10 was typically 35 to 45% narrower than by G₀W₀ in our tests."], "caution": "The crystal's structure or ground state is in some doubt; see the notes after the results.", "structure": {"cell": {"a": 8.916, "b": 4.585, "c": 11.504, "beta": 113.88}, "sites": [["C", "4e", 0.1727, 0.0906, 0.1573], ["C", "4e", 0.2615, 0.1599, 0.3951], ["C", "4e", 0.2947, 0.0591, 0.8454], ["C", "4e", 0.3069, 0.1601, 0.2814], ["H", "4e", 0.1143, 0.6326, 0.5053], ["H", "4e", 0.1355, 0.1064, 0.3764], ["H", "4e", 0.191, 0.5798, 0.294], ["H", "4e", 0.3545, 0.0714, 0.4815], ["H", "4e", 0.4107, 0.5487, 0.3976], ["H", "4e", 0.5172, 0.2121, 0.2753], ["O", "4e", 0.0347, 0.1981, 0.1247], ["O", "4e", 0.2124, 0.5969, 0.5884], ["O", "4e", 0.4623, 0.0555, 0.3012]], "relaxed_in": "r²SCAN+rVV10", "starting_structure": "a measured one from the Crystallography Open Database"}, "values": {"refractive_index_at_long_wavelengths": 1.6, "electronic_permittivity": 2.54, "refractive_index_at_589_nm": 1.61, "refractive_index_at_589_nm_by_polarisation": {"along b": 1.58, "at 26° from a": 1.61, "at 50° from c": 1.63}, "birefringence_at_long_wavelengths": 0.044, "birefringence_at_589_nm": 0.048, "abbe_number": 60, "onset_of_direct_absorption_at_1_per_μm_eV": 6.52, "onset_above_band_gap_eV": 0.24, "onset_of_direct_absorption_at_10_per_μm_eV": 6.75, "direct_absorption_at_589_nm_per_μm": 0, "efficiency_of_an_ideal_solar_cell_0.5_μm_thick_by_direct_absorption_percent": 0.0}, "ground_state": {"method": "r²SCAN+rVV10", "program": "dft", "energy_above_hull_meV_per_atom": 227, "magnetic_order": "none"}, "notes_on_the_results": {"notes": ["Every transition is moved up by 1.26 eV, which makes the least direct gap 6.36 eV, as in HSE06. The band gap in HSE06 is 6.28 eV, and without phonons nothing is absorbed between the two.", "The transition across r²SCAN+rVV10's least direct gap, at Γ, is forbidden or nearly so: its Kane energy 2|p|²/m is under 0.01 eV. The first transition at that point whose mean Kane energy is 1 eV or more lies 0.98 eV higher.", "The polarisations' onsets lie close together: their spread, from where one reaches 1 per μm to where all do, is 0.04 eV.", "Up to 13 eV, the mean ε₂, smoothed by 0.1 eV, has peaks of 1.6 at 7.2 eV, 3.4 at 8.4 eV and 1.0 at 9.5 eV.", "The remaining notes are on the crystal's structure and ground state.", "Its volume ends 7% smaller than in the measured structure from which it began. The calculation leaves out thermal and zero-point expansion.", "Another structure of this formula, a measured one (COD 1513282) in space group P2_1/c too, made of separate C₄H₆O₃ molecules whose atoms are bonded differently, lies 18 meV per atom below the crystal."]}, "run_times": {"this_property": ["HSE06 single point with band energies (52 atoms, 12 k-points, bands at 7 k-points): 20 s on 16 vCPUs (AMD EPYC).", "r²SCAN+rVV10 single point with independent-particle optics (52 atoms, 48 k-points, 24-point k-mesh for the optics, 194 bands, k·p interpolation between the k-points): 28 s on 16 vCPUs (AMD EPYC).", "r²SCAN+rVV10 single point with independent-particle optics (52 atoms, 48 k-points, 1 k-point for the optics, 80 empty bands): 22 s on 16 vCPUs (AMD EPYC).", "Together these used 19 vCPU-minutes."]}}